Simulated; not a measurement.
{"formula": "BaZn2Al4", "space_group": "Cmmm", "property": "relaxed structure and formation energy", "method": {"name": "r²SCAN", "program": "dft", "known_error": "On alloys and other crystals with few anions or none in our tests, it missed measured formation enthalpies by 0.05 eV per atom and volumes by 1.5% on average. Its competing phases and elements may have used any of our builds. Put on one zero, their energies agreed within 0.13 meV per atom in nine of ten, but about one magnetic run in fifty ended in another state."}, "notes": ["A learned potential took the relaxation's first steps, and DFT finished it. No distortion of lower symmetry was looked for, except any that an order of spins or orbitals brings, so the crystal may be unstable against one.", "The hull is built from a list of measured and predicted phases of these elements, in the same method. Most of those were relaxed by a learned potential and then loosely by DFT, which in a few left the potential's cell as it was.", "The states at the Fermi level are averaged over about 0.1 eV.", "A label such as Al1 counts that element's sites, in the structure's order.", "The formation energy is relative to bcc Ba, hcp Zn and fcc Al.", "Our list of phases has no other structure of this formula, so none was compared."], "values": {"formation_energy_eV_per_atom": -0.181, "energy_above_hull_meV_per_atom": 55, "cohesive_energy_eV_per_atom": 2.95, "band_gap_eV": 0.0, "states_at_fermi_level_per_eV_per_atom": 0.37, "unenhanced_sommerfeld_coefficient_mJ_per_K2_per_mol_of_atoms": 0.87, "density_g_per_cm3": 4.37, "volume_Å3_per_atom": 20.42, "magnetic_order": "none", "dimensions_of_bonding": 3, "is_polar": false, "nearest_neighbours_Å": {"Zn–Al": 2.64, "Ba–Zn": 3.37}, "neighbours": {"Ba": "8 Zn at 3.37 Å and 8 Al (4 at 3.59 and 4 at 3.64 Å)", "Zn": "4 Al (2 at 2.64 and 2 at 2.65 Å), 1 Zn at 2.75 Å and 4 Ba at 3.37 Å [1 more Al at 3.33 Å]", "Al1": "2 Zn at 2.65 Å, 8 Al (2 at 2.80, 2 at 2.81 and 4 at 3.07 Å) and 2 Ba at 3.64 Å [distorted cuboctahedron]", "Al2": "2 Zn at 2.64 Å, 8 Al (2 at 2.81, 2 at 2.85 and 4 at 3.07 Å) and 2 Ba at 3.59 Å [1 more Zn at 3.33 Å]"}, "lowest_mixture_of_other_formulas": [{"formula": "BaAl4", "space_group": "I4/mmm", "share_of_atoms": 0.604, "formation_energy_eV_per_atom": -0.28, "structure_is_from": "the Materials Project"}, {"formula": "BaZn13", "space_group": "Fm-3c", "share_of_atoms": 0.308, "formation_energy_eV_per_atom": -0.216, "structure_is_from": "the Materials Project"}, {"formula": "Al", "share_of_atoms": 0.088}], "energy_above_that_mixture_meV_per_atom": 55}, "structure": {"cell": {"a": 4.365, "b": 15.158, "c": 4.32}, "sites": [["Ba", "2a", 0, 0, 0], ["Zn", "4j", 0, 0.4092, 0.5], ["Al", "4i", 0, 0.3081, 0], ["Al", "4j", 0, 0.1894, 0.5]], "relaxed_in": "r²SCAN", "before_relaxation": {"source": "a calculated one from the Alexandria database", "space_group": "Cmmm", "cell": {"a": 4.319, "b": 15.584, "c": 4.349}, "sites": [["Ba", "2a", 0, 0, 0], ["Zn", "4j", 0, 0.4108, 0.5], ["Al", "4i", 0, 0.3075, 0], ["Al", "4j", 0, 0.1904, 0.5]]}}, "notes_on_the_results": {"notes": ["The relaxed crystal is itself among the listed phases, one from Alexandria.", "No moments survive from a start with parallel spins."]}, "run_times": {"relaxation_and_ground_state": ["The learned potential PET-MAD, first guess at the structure, which DFT may not use (7 atoms): 15 s on 4 vCPUs (AMD EPYC).", "r²SCAN single point, 4 runs (7 atoms): from 7 s (64 k-points, spin-polarised) to 12 s (224 k-points, spin-polarised, light settings) on 4 vCPUs (AMD EPYC), summing to 39 s.", "r²SCAN relaxation, 2 runs (7 atoms): 11 s (672 k-points, 5 steps) and 14 s (280 k-points, 13 steps) on 16 vCPUs (AMD EPYC).", "r²SCAN single point with band energies (7 atoms, 336 k-points, bands at 286 k-points): 6 s on 16 vCPUs (AMD EPYC).", "Together these used 12 vCPU-minutes."]}}